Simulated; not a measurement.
{"formula": "Zn2Te3O8", "space_group": "C2/c", "property": "refractive index and optical absorption", "method": {"name": "r²SCAN by independent particles, moved to HSE06's gap, without excitons, local fields, phonons or spin–orbit coupling", "program": "dft", "known_error": "In our tests on 54 crystals with direct gaps over 1.2 eV, it missed the refractive index measured below the gap by 3% on average, while Abbe numbers were about a quarter too high, and absorption near the edge was often only half the measured."}, "notes": ["If p, d or f levels of Te form a band edge, spin–orbit coupling mixes them, which can brighten a weak or forbidden transition, though not one that parity forbids.", "Coordinates of k are in the reciprocal axes of the conventional cell.", "The remaining notes are on the crystal's structure and ground state.", "The gap in r²SCAN is typically 20 to 30% too narrow, by our tests."], "structure": {"cell": {"a": 12.696, "b": 5.192, "c": 11.833, "beta": 99.71}, "sites": [["Zn", "8f", 0.2275, 0.2197, 0.3427], ["Te", "4e", 0, 0.8664, 0.25], ["Te", "8f", 0.1368, 0.2035, 0.0534], ["O", "8f", 0.0815, 0.0908, 0.3545], ["O", "8f", 0.1133, 0.1037, 0.6411], ["O", "8f", 0.1971, 0.388, 0.1863], ["O", "8f", 0.2355, 0.5179, 0.4624]], "relaxed_in": "r²SCAN", "starting_structure": "a measured one from the Crystallography Open Database"}, "values": {"refractive_index_at_long_wavelengths": 2.01, "electronic_permittivity": 4.05, "refractive_index_at_589_nm": 2.07, "refractive_index_at_589_nm_by_polarisation": {"at 37° from a": 2.0, "along b": 2.03, "at 27° from c": 2.16}, "birefringence_at_long_wavelengths": 0.138, "birefringence_at_589_nm": 0.155, "abbe_number": 27, "onset_of_direct_absorption_at_1_per_μm_eV": 4.75, "onset_above_band_gap_eV": 0.0, "onset_of_direct_absorption_at_10_per_μm_eV": 5.08, "direct_absorption_at_589_nm_per_μm": 0, "efficiency_of_an_ideal_solar_cell_0.5_μm_thick_by_direct_absorption_percent": 0.0}, "ground_state": {"method": "r²SCAN", "program": "dft", "energy_above_hull_meV_per_atom": 0, "magnetic_order": "none"}, "notes_on_the_results": {"notes": ["Every transition is moved up by 0.86 eV, which makes the least direct gap 4.75 eV, as in HSE06. That is also its band gap.", "The transition across r²SCAN's least direct gap, at a point near k = (0.7, 0.39, −0.35), is weak: its Kane energy 2|p|²/m is 0.29 eV, as a mean over polarisations. The first transition at that point whose mean Kane energy is 1 eV or more lies 0.88 eV higher.", "The polarisations' onsets lie close together: their spread, from where one reaches 1 per μm to where all do, is 0.05 eV.", "Up to 12 eV, the mean ε₂, smoothed, has a peak of 5.7 at 7.0 eV.", "The onsets share the error of HSE06's gap. In our tests on crystals other than halides to which it gave 4 to 6 eV, HSE06 missed 14 measured band gaps by 0.4 eV on average, nearly always too narrow, and 28 edges of absorption by as much, either way."]}, "run_times": {"this_property": ["HSE06 single point with band energies (26 atoms, 16 k-points, bands at 4 k-points): 26 s on 16 vCPUs (AMD EPYC).", "r²SCAN single point with independent-particle optics, 2 runs (26 atoms, 48 k-points): 33 s (1 k-point for the optics, 46 empty bands) and 33 min (81 empty bands) on 4 vCPUs.", "Together these used 2.4 vCPU-hours."]}}